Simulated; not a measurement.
{"formula": "Ca5Bi3F", "space_group": "I4/mcm", "property": "point defect", "of": {"defect": "interstitial Ca"}, "method": {"name": "HSE06 supercell at one k-point, with the atoms held where r²SCAN+rVV10 left them after a search in PBEsol, and corrected for its size", "program": "VASP 6.6.1, with our DFT code for the band gap and the permittivities, and pydefect 0.10.1 for the correction"}, "notes": ["Charges from +2 to 0 were calculated, in a supercell of 72 atoms whose images lie 12.2 Å apart. There, at one mean-value k-point, away from Γ, VASP relaxed eight defect structures with PBEsol, and then, with r²SCAN+rVV10, the best at each charge that the defect held. A relaxation stops, often at its first step in the second functional, once it is predicted to gain under 4 meV more in the first or 8 meV in the second, and that gain is counted. One that runs out of steps may have up to 50 meV left. The size correction (after Kumagai and Oba) uses a static permittivity of 18 to 25 by axis, from our DFT code's perturbation theory with r²SCAN. That functional gives this crystal a direct gap of only 0.48 eV, so the permittivity is a rough one, from a coarse k-mesh that avoids the points of high symmetry.", "Only its likeliest places were calculated, so a lower one may have been missed. Only the nearest neighbours are listed, so longer bonds may be left out.", "The remaining notes are on the crystal's structure and ground state.", "Without spin–orbit coupling, the gap in r²SCAN+rVV10 of a compound of Pb, Bi or Po can be far wider than the real one, as it is in PbTe and Bi₂Te₃.", "With spin–orbit coupling a gap in r²SCAN+rVV10 is usually too narrow, so it needn't be nearer the real one than the gap without."], "caution": "Some of these results are doubtful; see the notes after them.", "structure": {"cell": {"a": 8.601, "c": 13.937}, "sites": [["Ca", "4c", 0, 0, 0], ["Ca", "16l", 0.1466, 0.6466, 0.1421], ["Bi", "4a", 0, 0, 0.25], ["Bi", "8h", 0.3429, 0.8429, 0], ["F", "4b", 0, 0.5, 0.25]], "relaxed_in": "r²SCAN+rVV10", "starting_structure": "a guess, made by putting other elements into another crystal's structure, and relaxing or resizing it with learned potentials"}, "values": {"host_band_gap_eV": 0.42, "stable_charges": [1, 0], "further_charges_may_be_stable": true, "transition_levels": [{"charges": "+1/0", "above_valence_band_eV": null, "below_conduction_band_eV": null}]}, "ground_state": {"method": "r²SCAN+rVV10", "program": "our DFT code", "energy_above_hull_meV_per_atom": 0, "magnetic_order": "none"}, "notes_on_the_results": {"notes": ["VASP then ran HSE06 on four of the defect's structures and on the perfect cell, with the atoms held. Those are the states that were stable in r²SCAN or might become so, and the hybrid hasn't tested any other charge. The valence-band top is the perfect cell's highest level, moved by r²SCAN's step from its k-point to the true top, and the gap of 0.4 eV is HSE06's by our DFT code. Spin–orbit coupling is left out, and may narrow that gap by up to about 1 eV.", "As the Fermi level rises through the gap, the defect's charge goes from +1 to 0. (+1/0) isn't settled: at a charge of 0, a further electron may well be held like the one before it, but this method can't show by how much. It isn't known whether the defect can turn negative.", "Counting from the valence-band top, the study from r²SCAN+rVV10's energies, in the same gap, has (+1/0) not settled. That study's energy at a charge of +1 isn't plain r²SCAN's, whose self-interaction tends to spread a carrier. The trapped electron's energy is taken from its orbital, as calculated in the same structure without that carrier.", "At a charge of +1, with one unpaired electron and 46% of the atoms' spin on one Ca, it has 1 F at 2.33 Å and 1 Bi at 2.86 Å, and 2 Ca atoms have moved 0.8 to 0.9 Å away from it.", "With self-interaction taken out, the study in r²SCAN traps an electron 0.60 eV from the conduction-band bottom, at a charge of +1. Methods can differ by half an eV or more on such a carrier, even on one structure.", "These further numbers aren't settled. By HSE06's own states, at +2, +1 and 0, (+1/0) lies 0.15 eV inside the conduction band."], "on_the_method": {"known_error": "This sort of defect wasn't checked systematically, but donors' levels deeper than 0.1 eV were 0.3 eV from measured ones on average, and anion vacancies' 0.5 eV."}}, "run_times": {"this_property": ["Our DFT code, r²SCAN single point, 2 runs (18 atoms): 12 s (16 k-points) and 19 s (75 k-points) on 4 vCPUs (AMD EPYC).", "Our DFT code, r²SCAN single point with band energies (18 atoms, 75 k-points, bands at 49 k-points): 19 s on 16 vCPUs (AMD EPYC).", "Our DFT code, r²SCAN single point with band energies (18 atoms, 75 k-points, bands at 3 k-points): 18 s on 4 vCPUs (AMD EPYC).", "Our DFT code, HSE06 single point with band energies (18 atoms, 32 k-points, bands at 1 k-point): 2.6 min on 16 vCPUs (AMD EPYC).", "Our DFT code, r²SCAN single point with band energies (18 atoms, 75 k-points, bands at 4 k-points): 16 s on 4 vCPUs (AMD EPYC).", "Our DFT code, r²SCAN DFPT permittivity and Born charges with their ground state (18 atoms, 16 k-points): 2.9 min on 16 vCPUs (AMD EPYC).", "Our DFT code, r²SCAN DFPT Γ-point phonons with their ground state (18 atoms, 16 k-points): 18 min on 16 vCPUs (AMD EPYC).", "pydefect, finite-size charge corrections, 19 runs: 2 to 7 s each on 4 vCPUs, summing to 52 s.", "Its runs, timed or not, include those on the perfect crystal, and the semilocal search for the defect's structures."]}}